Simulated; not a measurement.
{"material": "amorphous SiO₂/largely crystalline HfO₂ with an oxide layer of 75% Cs and 25% Ga", "family": "dipole layers between amorphous silica and largely crystalline hafnia", "design": {"dopant": "Ga", "codopant": "Cs", "share": 75}, "added_cations_1e14_per_cm2": {"Cs": 5.44, "Ga": 1.81}, "method": "Learned potentials made this structure. NEP89 quenched the two films, and PET-MAD relaxed them, and then, with every mass set to 25 u, melted the middle of the stack at 5000 K, held it at 3200 K for 4.5 ps, cooled it to 1400 K in 9 ps and then to 100 K, and relaxed it. r²SCAN at 500 eV (PAW, Γ point, dipole correction) then relaxed it for up to 12 steps, towards 0.12 eV/Å. Atoms tagged 0 stayed where the potentials put them, and those tagged 2 moved as one body. The undoped stacks' and crystalline oxides' values were calculated beforehand in the DFT code, with the same PAW files. A threshold shift is the vacuum step of a blank, which is the same stack with a layer of HfO₂, less this stack's.", "check_against_measurements": "This method missed its check: for six elements, differences between mean shifts were 0.32 V off, where 0.25 was allowed and predicting no change gives 0.44. That supports a large change's direction, and not its size. The other quantities are unchecked. No measured shift was compared for Cs. No measured shift was compared for Ga.", "limits": "There is no silicon channel, gate metal or fixed charge, and the layer was put at the interface by hand. The potentials have no explicit long-range electrostatics. PET-MAD's energies favour large dipoles more than r²SCAN's do, so it probably exaggerates differences between layers. The slab's free faces can set its gap. The melt's height is fixed by an assumed volume for each oxide, which the added thickness mostly repeats.", "note": "This is one small glass. Its step scatters from glass to glass by 0.6 to 1.2 V, depending on the layer, so only the mean of many is a prediction. A state's shares are as the DFT code divides it among the atoms, and another division would give other shares.", "zero_of_the_shifts": "The blank only adds HfO₂ to HfO₂, which should shift nothing, yet its vacuum step lies 0.26 ± 0.05 V from that of the stack with no layer, for an unknown cause. So the zero of these shifts is unsure by about that much, and those from the blank were mostly more negative than the measured ones.", "threshold_shift_of_all_cells_V": {"mean": -1.679, "standard_error": 0.126, "cells": 123, "mean_from_the_stack_with_no_layer": -1.419}, "r2SCAN": {"vacuum_step_hafnia_less_silica_eV": 0.682, "slab_gap_eV": 3.494, "highest_filled_state_shares": {"O": 0.93, "Si": 0.0, "Hf": 0.04, "Cs": 0.03, "Ga": 0.0}, "lowest_empty_state_shares": {"O": 0.66, "Si": 0.29, "Hf": 0.0, "Cs": 0.04, "Ga": 0.0}, "threshold_shift_V": -2.183, "largest_force_left_eV_per_angstrom": 0.313, "dopants": {"Cs": {"effective_coordination_number": 4.84, "oxygen_bond_angstrom": 3.025, "share_of_its_oxygens_on_Si": 0.75, "share_of_its_oxygens_on_Hf": 0.32}, "Ga": {"effective_coordination_number": 3.93, "oxygen_bond_angstrom": 1.864, "share_of_its_oxygens_on_Si": 0.12, "share_of_its_oxygens_on_Hf": 0.88}}, "Si_O_Si_bridges": 45, "oxygens_on_one_Si": 6, "O_O_bonds": 0}, "structure_from_the_learned_potentials": {"cell_angstrom": [10.5, 10.5, 30.0], "elements": "O Si O O O O Si O O O Si O O O Si O O Si O Si O Si O O O Si O Si Si O Si Si O O O O Si O O O O O Si O O O O O Si Si Si Si O O O O O O O O Si O O Si Si Si O O Si O Si O O Hf O Hf Hf Hf Hf O Hf O Hf Hf O O Hf O Hf O Hf O Hf O O Hf O O O Hf O Hf O O O O O O O O O O Hf O O O O O O O O O O O Hf Hf Hf O Hf O O Hf O O O O Hf O Hf O Hf O O O Cs O Cs Cs O Ga O O Cs Ga O Cs Cs O", "tags": "01010000100110100100010101110100001000111101111011010101101111101001001111221122122112121211222211111221222112212122211112221221111212111222212111111111111111", "positions_angstrom": [[2.121, 7.28, 5.172], [6.582, 8.619, 9.877], [10.264, 1.556, 7.907], [6.488, 5.187, 13.178], [2.691, 8.242, 7.662], [8.355, 8.876, 6.727], [4.831, 10.38, 6.056], [0.05, 10.174, 5.947], [6.535, 0.775, 13.04], [6.27, 8.581, 8.295], [0.687, 0.964, 6.684], [2.286, 1.338, 11.936], [1.554, 2.835, 9.807], [10.127, 7.461, 5.543], [1.488, 7.861, 11.302], [0.096, 8.623, 7.959], [5.405, 4.219, 6.322], [5.343, 5.994, 10.094], [1.073, 3.748, 7.512], [0.381, 2.865, 8.666], [3.674, 9.359, 5.478], [9.161, 2.834, 11.126], [3.021, 3.514, 5.649], [8.112, 8.091, 10.134], [0.8, 4.905, 5.188], [7.536, 5.369, 11.992], [8.412, 6.71, 12.284], [5.331, 6.17, 13.864], [0.868, 6.426, 5.756], [6.739, 5.344, 10.585], [1.425, 3.586, 5.937], [3.498, 0.993, 8.279], [4.831, 1.484, 5.582], [4.603, 10.494, 7.648], [6.504, 10.1, 10.534], [6.742, 6.724, 6.565], [9.913, 8.779, 6.497], [4.023, 2.496, 7.881], [3.358, 0.562, 9.798], [2.208, 4.017, 12.097], [8.372, 9.512, 12.291], [8.469, 4.051, 11.934], [6.857, 8.356, 6.809], [4.025, 5.436, 10.828], [2.063, 6.661, 12.23], [9.551, 3.301, 9.577], [5.449, 7.582, 10.398], [1.055, 6.288, 7.375], [3.07, 5.385, 12.143], [5.484, 5.345, 16.928], [1.317, 7.613, 8.265], [8.854, 8.126, 11.593], [0.813, 2.128, 5.534], [10.455, 8.122, 11.713], [2.126, 0.716, 7.426], [2.414, 9.184, 11.493], [1.095, 10.405, 16.9], [6.137, 9.443, 5.813], [8.235, 1.503, 11.101], [1.508, 7.264, 9.799], [2.058, 0.144, 10.762], [0.019, 2.611, 11.98], [3.921, 5.37, 13.5], [5.452, 5.758, 6.936], [7.356, 0.256, 11.829], [3.242, 7.932, 6.144], [4.287, 6.706, 6.329], [0.65, 0.137, 10.133], [4.372, 2.923, 6.338], [5.309, 5.519, 8.542], [1.552, 2.7, 11.443], [7.05, 5.522, 17.436], [4.261, 1.861, 20.894], [1.063, 6.07, 19.379], [2.587, 3.436, 22.807], [4.337, 4.85, 23.292], [7.665, 5.79, 19.399], [9.636, 3.393, 20.437], [4.337, 10.098, 23.306], [6.091, 5.962, 23.012], [6.353, 8.734, 20.626], [9.586, 3.432, 22.811], [0.837, 4.848, 23.292], [2.329, 8.776, 20.771], [7.994, 4.729, 21.103], [2.587, 0.71, 23.01], [9.589, 9.077, 20.585], [4.336, 8.724, 24.778], [0.838, 1.316, 18.325], [7.833, 3.475, 24.765], [4.406, 0.356, 19.076], [4.634, 3.912, 16.857], [9.588, 2.182, 24.394], [2.586, 8.684, 22.822], [4.334, 3.478, 24.763], [0.838, 10.096, 23.306], [6.316, 9.824, 19.003], [8.21, 7.718, 19.839], [2.988, 1.927, 18.7], [4.378, 5.762, 19.642], [5.4, 7.681, 13.515], [7.839, 4.848, 23.296], [0.837, 6.282, 24.823], [7.851, 9.921, 21.256], [4.338, 1.039, 24.823], [6.084, 3.438, 22.808], [6.085, 8.686, 22.823], [0.871, 2.167, 20.338], [7.926, 2.202, 20.569], [0.838, 1.038, 24.824], [0.84, 3.477, 24.763], [7.904, 0.824, 16.784], [2.587, 7.429, 24.402], [4.225, 4.47, 21.22], [7.843, 6.282, 24.826], [9.587, 0.705, 23.015], [6.089, 0.71, 23.012], [0.79, 9.976, 21.313], [0.524, 7.617, 20.472], [5.997, 4.433, 19.39], [2.902, 6.944, 20.22], [9.588, 5.96, 23.008], [9.585, 8.682, 22.821], [4.337, 6.283, 24.822], [6.03, 2.925, 20.658], [7.836, 10.096, 23.308], [6.088, 2.186, 24.393], [0.916, 4.657, 21.085], [2.63, 3.092, 20.684], [9.54, 2.394, 18.578], [9.633, 10.328, 19.06], [2.588, 2.187, 24.392], [4.371, 9.552, 20.875], [2.586, 5.962, 23.007], [3.957, 9.739, 17.424], [2.636, 4.54, 19.034], [7.914, 0.981, 18.643], [7.838, 1.037, 24.828], [9.589, 7.428, 24.402], [0.837, 8.724, 24.778], [6.089, 7.431, 24.403], [1.357, 2.879, 16.96], [7.832, 8.722, 24.779], [5.93, 6.844, 20.249], [4.029, 10.105, 13.912], [5.92, 1.762, 18.915], [9.983, 0.588, 14.624], [6.707, 2.734, 15.044], [1.489, 7.358, 17.827], [3.018, 3.372, 17.515], [2.245, 10.056, 19.265], [4.555, 6.363, 17.758], [7.265, 1.673, 8.25], [2.2, 9.093, 17.571], [9.69, 5.177, 19.104], [0.352, 5.334, 15.512], [6.655, 8.661, 16.268], [5.595, 5.842, 15.41]]}, "structure_after_r2SCAN": {"cell_angstrom": [10.5, 10.5, 30.0], "elements": "O Si O O O O Si O O O Si O O O Si O O Si O Si O Si O O O Si O Si Si O Si Si O O O O Si O O O O O Si O O O O O Si Si Si Si O O O O O O O O Si O O Si Si Si O O Si O Si O O Hf O Hf Hf Hf Hf O Hf O Hf Hf O O Hf O Hf O Hf O Hf O O Hf O O O Hf O Hf O O O O O O O O O O Hf O O O O O O O O O O O Hf Hf Hf O Hf O O Hf O O O O Hf O Hf O Hf O O O Cs O Cs Cs O Ga O O Cs Ga O Cs Cs O", "tags": "01010000100110100100010101110100001000111101111011010101101111101001001111221122122112121211222211111221222112212122211112221221111212111222212111111111111111", "positions_angstrom": [[2.121, 7.28, 5.172], [6.643, 8.577, 9.867], [10.264, 1.556, 7.907], [6.564, 5.088, 13.298], [2.691, 8.242, 7.662], [8.355, 8.876, 6.727], [4.831, 10.38, 6.056], [0.05, 10.174, 5.947], [6.537, 0.7, 12.992], [6.27, 8.581, 8.295], [0.687, 0.964, 6.684], [2.303, 1.285, 11.902], [1.569, 2.806, 9.79], [10.127, 7.461, 5.543], [1.519, 7.782, 11.304], [0.096, 8.623, 7.959], [5.405, 4.219, 6.322], [5.377, 5.952, 10.113], [1.073, 3.748, 7.512], [0.381, 2.865, 8.666], [3.674, 9.359, 5.478], [9.199, 2.81, 11.141], [3.021, 3.514, 5.649], [8.174, 8.043, 10.095], [0.8, 4.905, 5.188], [7.541, 5.301, 12.055], [8.356, 6.687, 12.271], [5.41, 6.001, 14.078], [0.868, 6.426, 5.756], [6.728, 5.252, 10.647], [1.425, 3.586, 5.937], [3.498, 0.993, 8.279], [4.831, 1.484, 5.582], [4.603, 10.494, 7.648], [6.591, 10.065, 10.505], [6.742, 6.724, 6.565], [9.913, 8.779, 6.497], [4.023, 2.496, 7.881], [3.369, 0.523, 9.784], [2.295, 3.959, 12.078], [8.439, 9.471, 12.262], [8.506, 4.013, 11.951], [6.857, 8.356, 6.809], [4.063, 5.41, 10.848], [2.156, 6.621, 12.23], [9.565, 3.297, 9.583], [5.53, 7.541, 10.428], [1.055, 6.288, 7.375], [3.146, 5.331, 12.192], [5.51, 5.257, 17.191], [1.317, 7.613, 8.265], [8.882, 8.063, 11.582], [0.813, 2.128, 5.534], [10.479, 7.992, 11.706], [2.126, 0.716, 7.426], [2.42, 9.129, 11.474], [1.083, 10.445, 17.252], [6.137, 9.443, 5.813], [8.286, 1.468, 11.095], [1.527, 7.224, 9.784], [2.069, 0.09, 10.748], [0.064, 2.581, 11.965], [4.007, 5.284, 13.539], [5.452, 5.758, 6.936], [7.424, 0.212, 11.818], [3.242, 7.932, 6.144], [4.287, 6.706, 6.329], [0.673, 0.066, 10.095], [4.372, 2.923, 6.338], [5.309, 5.519, 8.542], [1.593, 2.667, 11.436], [7.065, 5.513, 17.718], [4.268, 1.939, 21.273], [1.068, 6.165, 19.666], [2.605, 3.528, 23.137], [4.355, 4.942, 23.623], [7.653, 5.868, 19.746], [9.662, 3.488, 20.792], [4.355, 10.189, 23.636], [6.109, 6.054, 23.342], [6.373, 8.802, 20.969], [9.604, 3.524, 23.141], [0.855, 4.939, 23.623], [2.345, 8.822, 21.114], [7.99, 4.845, 21.438], [2.604, 0.802, 23.34], [9.607, 9.143, 20.944], [4.354, 8.815, 25.108], [0.846, 1.318, 18.73], [7.851, 3.567, 25.096], [4.42, 0.434, 19.453], [4.626, 3.85, 17.243], [9.606, 2.273, 24.725], [2.604, 8.776, 23.153], [4.351, 3.57, 25.094], [0.856, 10.188, 23.636], [6.339, 9.9, 19.344], [8.21, 7.78, 20.221], [2.99, 1.989, 19.096], [4.37, 5.815, 19.88], [5.487, 7.535, 13.876], [7.857, 4.94, 23.626], [0.854, 6.374, 25.154], [7.868, 10.014, 21.579], [4.355, 1.131, 25.153], [6.102, 3.53, 23.139], [6.102, 8.777, 23.153], [0.874, 2.24, 20.72], [7.932, 2.317, 20.898], [0.856, 1.13, 25.155], [0.858, 3.568, 25.094], [7.879, 1.048, 17.124], [2.605, 7.521, 24.732], [4.24, 4.568, 21.514], [7.86, 6.374, 25.156], [9.605, 0.797, 23.345], [6.107, 0.802, 23.342], [0.809, 10.042, 21.642], [0.539, 7.679, 20.808], [6.014, 4.508, 19.708], [2.929, 7.007, 20.512], [9.606, 6.052, 23.338], [9.603, 8.773, 23.151], [4.355, 6.375, 25.152], [6.021, 3.023, 21.013], [7.854, 10.187, 23.638], [6.105, 2.278, 24.723], [0.928, 4.742, 21.409], [2.636, 3.174, 21.035], [9.559, 2.463, 18.94], [9.627, 10.398, 19.402], [2.606, 2.278, 24.722], [4.389, 9.62, 21.204], [2.604, 6.054, 23.338], [3.985, 9.837, 17.769], [2.616, 4.612, 19.336], [7.9, 1.07, 19.015], [7.855, 1.128, 25.158], [9.606, 7.52, 24.732], [0.855, 8.815, 25.108], [6.107, 7.523, 24.734], [1.334, 2.842, 17.349], [7.85, 8.814, 25.11], [5.9, 6.946, 20.465], [4.036, 9.855, 13.889], [5.918, 1.838, 19.293], [9.782, 0.174, 15.075], [6.107, 2.398, 15.188], [1.523, 7.468, 18.195], [2.968, 3.406, 17.873], [2.262, 10.112, 19.609], [4.594, 6.348, 17.948], [7.3, 1.592, 8.29], [2.23, 9.17, 17.908], [9.68, 5.238, 19.42], [-1.115, 4.091, 16.496], [6.466, 8.623, 16.691], [5.639, 5.5, 15.59]]}, "run_times": ["melt and quench of 2 cells with the learned potential PET-MAD, 64 runs (158 atoms): 3,193 to 6,081 s each on 4 vCPUs (AMD EPYC).", "r²SCAN relaxation, 125 runs (158 atoms): 126 to 1,366 s each on 16 vCPUs (AMD EPYC, Intel Xeon).", "HSE06 single point, 4 runs (158 atoms): 643 to 978 s each on 16 vCPUs (AMD EPYC, Intel Xeon)."]}